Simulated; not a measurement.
{"formula": "CsTlSiTe2S", "space_group": "C2/m", "property": "electric field gradients and quadrupole couplings", "method": {"name": "r²SCAN+rVV10", "program": "dft", "known_error": "In our tests on 74 crystals, 83 quadrupole couplings of various elements lay typically 10% from the measured ones, and within 25% four times in five, though small ones can be far off."}, "notes": ["The gradients are for atoms at rest. Vzz is the tensor's principal value of largest size. A coupling is the size of eQVzz/h, for the isotope's tabulated quadrupole moment Q (Stone, IAEA, INDC(NDS)-0833, 2021). A site's number counts its element's sites in the structure's order.", "Spin–orbit coupling is left out, which can move the gradients at and beside Tl and Te. In our tests it moved some heavy elements' by next to nothing, and Bi's in Bi₂Se₃ by over half.", "We haven't compared a gradient at Tl with measurement, so the known error doesn't cover it.", "The remaining notes are on the crystal's structure and ground state.", "The gap in r²SCAN+rVV10 is typically 20 to 30% too narrow, by our tests.", "With spin–orbit coupling a gap in r²SCAN+rVV10 is usually too narrow, so it needn't be nearer the real one than the gap without."], "values": {"sites": {"Cs": {"Vzz_1e21_V_per_m2": 4.74, "asymmetry": 0.27, "isotope": "133Cs", "quadrupole_coupling_size_MHz": 0.393, "highest_NQR_line_MHz": 0.084}, "Tl": {"Vzz_1e21_V_per_m2": -10.7, "asymmetry": 0.8}, "Si": {"Vzz_1e21_V_per_m2": 1.99, "asymmetry": 0.7}, "Te1": {"Vzz_1e21_V_per_m2": 42.3, "asymmetry": 0.04}, "Te2": {"Vzz_1e21_V_per_m2": 47.1, "asymmetry": 0.41}, "S": {"Vzz_1e21_V_per_m2": -12.1, "asymmetry": 0.65, "Vzz_axis": "at 90° to its shortest bond (to Si)", "isotope": "33S", "quadrupole_coupling_size_MHz": 20.3, "highest_NQR_line_MHz": 10.8}}}, "structure": {"cell": {"a": 14.561, "b": 7.222, "c": 10.76, "beta": 130.42}, "sites": [["Cs", "4i", 0.2437, 0, 0.8602], ["Tl", "4i", 0.3962, 0, 0.6305], ["Si", "4i", 0.1075, 0, 0.176], ["Te", "4i", 0.1004, 0, 0.3984], ["Te", "4i", 0.3163, 0, 0.2781], ["S", "4g", 0, 0.2234, 0]], "relaxed_in": "r²SCAN+rVV10", "starting_structure": "a calculated one from the Open Quantum Materials Database"}, "ground_state": {"method": "r²SCAN+rVV10", "program": "dft", "energy_above_hull_meV_per_atom": 7, "magnetic_order": "none"}, "notes_on_the_results": {"notes": ["By Löwdin's projections, S's p orbital along the axis of Vzz holds 1.76 electrons, and the two across it 1.40 each on average. These counts move charge from anions to cations, so they compare only between sites with like neighbours, and to about 0.03 electron. In our tests such counts followed large changes of a gradient, but not always those of about 10%."]}, "run_times": {"this_property": ["r²SCAN+rVV10 single point with electric field gradients (12 atoms, 96 k-points): 15 s on 16 vCPUs (Intel Xeon).", "r²SCAN+rVV10 single point (12 atoms, 96 k-points): 21 s on 16 vCPUs (Intel Xeon).", "Together these used 9.6 vCPU-minutes."]}}